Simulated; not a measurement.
{"what": "Modifying a surface, as before an etch: added O, on bare Al(110)", "coverage": "6 O atoms in the cell, which is 6.7 per nm², or 3/4 for each (1×1) cell of the unreconstructed face", "series": "The coverage changes, through 1, 2, 4, 6, 8, 12, 16 and 24 in the cell.", "method": "Plane-wave PAW DFT in our DFT code, with a smooth cutoff centred on 570 eV, a shifted 3×4 mesh, a dipole correction, and Gaussian smearing of 0.2 eV, extrapolated to zero. Slabs and gases were relaxed in r²SCAN+rVV10. RPBE and rev-vdW-DF2 are single points on the r²SCAN+rVV10 structures and lattice, and of those only rev-vdW-DF2 has dispersion. The cell keeps the untreated lattice, so a modified layer can be strained. Energies have no zero-point, thermal or spin–orbit terms, and none is a barrier. Each slab's energy had a search for lower electronic states, spin-polarised ones included. Each gas is the lowest of a few shapes, in each functional's own lowest spin, which needn't be the measured ground state.", "starting_surface": "Al₆₄, over 90.0 Å². The slab was cut from the bulk crystal, with 8 atomic layers. The lowest 3 are held at the bulk's places.", "search": "Basin hopping with short anneals, on the learned potentials PET-MAD-XS and PET-MAD-S (1.6), which have no spin, tried 6,303 structures, with the added atoms on the surface, in its bonds and beneath it. From the lowest, 200 more were tried on another learned potential. The lowest structures at a lower coverage (repeated at other sites) and with other added elements were also tried here, first on a learned potential. The surface's own atoms could move, but none was added or lost. A structure didn't count if a molecule had come off, if two like added atoms had bonded, if one lay among the held atoms, or if it stood over 6 Å above the starting top. DFT calculated 19 of them and relaxed 7, with PET-MAD-S choosing the optimiser's steps. DFT ranked them without spin, apart from the few that had a search for lower states. The lowest in this cell needn't be the real surface's form, nor one that it can reach.", "known_errors": "This kind's check against measurements passed for structures, and missed for energies and levels. In r²SCAN+rVV10, 25 bond lengths of adatoms on metals, Si and Ge were off by a mean 1.3% (0.03 Å), and the commonest site was right in all 30 layers, though for I on Ni(100) the lowest structure was a rebuilt one, and not the measured overlayer. It overbound H, O, Cl and I on metals by a mean 12% of the bond to the free atom (0.41 eV in 14 cases, against a mark of 8%), and by 28% in the four with a halogen. On those 14, rev-vdW-DF2 erred by 12% and RPBE by 5%. They take the lowest calculated coverage, which can be below the measured one. In r²SCAN+rVV10, eight changes of a work function, ionisation energy or electron affinity were off by a mean 38% (0.51 eV, against a mark of 25%), and 11 of 12 measured signs were right. The largest error was 87% (2.6 eV), for O on diamond, where the search found a rebuilt layer that the real surface needn't have. Against nine measured enthalpies of reactions among main-group gases, the bare electronic energies were off by a mean 2% (0.16 eV) in r²SCAN+rVV10, 8% in RPBE, 5% in rev-vdW-DF2 and 2% in HSE06. Against four of tungsten's fluorides, which also lack spin–orbit coupling, r²SCAN+rVV10 overbound by a mean 7% (0.9 eV). Removal energies haven't been checked against measurements, and aren't etch rates. They can jump by several eV between coverages, with how well the hole heals. Of about 1,600 whose remaining atoms another calculation also reached, a fifth were over 10% lower with the rest in its lowest known form. RPBE's removal energies can be far below the others'. In one test each on Si, TiN and HfO₂, relaxing the slabs in RPBE at its own volume raised them by 1, 5 and 19% (up to 0.65 eV), which closed under a fifth of that difference. A second search, twice as hard and from another seed, ended over 0.05 eV a cell above or below the first in 3 of 78 plain overlayers, and in 33 of 76 rebuilt layers. Those 33 differed by a median 3% of the mean reaction energy (0.04 eV), and four by over 10%. On the same structures and one k-point, VASP differed from our DFT code by a mean 0.7% in both 173 reaction energies (0.01 eV) and 100 removal energies (0.03 eV). Lower structures can still have been missed. A rebuilt layer's shift of levels depends on the structure that its search ended in, which all the methods share. In 76 such layers a second search moved it by a mean 22% (0.24 eV) in r²SCAN+rVV10, and by up to 2 eV, with a change of sign. It moved 78 plain overlayers' shifts by a mean 4%, and seven of those by 0.05 to 0.5 eV.", "lowest_structure_in_r²SCAN+rVV10": "Back bonds broken in the cell: 18. Added atoms that lie beneath a neighbour: 1. Atoms other than H, N, O, S and halogens that lie over 1.2 Å from the starting places that they best match: 5 Al (up to 3.3 Å; 3 lifted by over 1.5 Å, and at most 2.3). New bonds among the surface's own atoms: 6 Al–Al.", "reaction_energies_eV (negative is downhill)": [{"reaction": "1/2 O₂(g) → O(surface)", "mean_from_the_starting_surface": {"r²SCAN+rVV10": -4.72, "RPBE": -4.08, "rev-vdW-DF2": -4.61}, "methods_on_its_sign": "they agree", "mean_from_4_to_6_in_the_cell": {"r²SCAN+rVV10": -5.05, "RPBE": -4.36, "rev-vdW-DF2": -4.89}}, {"reaction": "O(g) → O(surface)", "mean_from_the_starting_surface": {"r²SCAN+rVV10": -7.56, "RPBE": -6.98, "rev-vdW-DF2": -7.69}, "methods_on_its_sign": "they agree"}, {"reaction": "H₂O(g) → O(surface) + H₂(g)", "mean_from_the_starting_surface": {"r²SCAN+rVV10": -2.24, "RPBE": -1.72, "rev-vdW-DF2": -2.18}, "methods_on_its_sign": "they agree"}], "taking_off_an_atom": {"about": "The energy to take one atom of the surface into the gas, alone or with ligands from within 5 Å. PET-MAD-S ranked up to 12 unlike atoms that have enough within that reach, mostly with only their own and the nearest others, and DFT relaxed what the easiest of those left behind. That had no further search, so each value is an upper bound on its reaction's energy in this cell. A lone atom was taken from a modified site. Bonds and moves are net changes, since a like atom can drop into the hole. Only these products were tried.", "from_this_surface": [{"leaves_as": "Al(g)", "its_unpaired_electrons_in_r²SCAN+rVV10": 1, "energy_eV": {"r²SCAN+rVV10": 4.61, "RPBE": 4.04, "rev-vdW-DF2": 4.18}, "methods_on_the_sign": "they agree", "bonds_cut": {"Al–Al": 7, "Al–O": 4}, "net_bonds_gained_by_the_rest": {"Al–Al": -2, "Al–O": 4}, "atoms_tried": 4, "largest_move_of_the_rest_Å": 1.68}, {"leaves_as": "AlO(g)", "its_unpaired_electrons_in_r²SCAN+rVV10": 1, "energy_eV": {"r²SCAN+rVV10": 6.75, "RPBE": 5.64, "rev-vdW-DF2": 6.15}, "methods_on_the_sign": "they agree", "bonds_cut": {"Al–Al": 8, "Al–O": 3}, "net_bonds_gained_by_the_rest": {"Al–Al": 1, "Al–O": 1}, "its_ligands": "It had none of its 1 ligand, and took 1 from other atoms.", "atoms_tried": 9, "largest_move_of_the_rest_Å": 1.59}], "from_the_starting_surface": [{"leaves_as": "Al(g)", "its_unpaired_electrons_in_r²SCAN+rVV10": 1, "energy_eV": {"r²SCAN+rVV10": 3.92, "RPBE": 3.27, "rev-vdW-DF2": 3.48}, "methods_on_the_sign": "they agree", "bonds_cut": {"Al–Al": 7}, "atoms_tried": 3, "largest_move_of_the_rest_Å": 0.09}]}, "the_modified_layer": {"about": "All in r²SCAN+rVV10, as means over each group. For the surface's own atoms, two numbers are the values before and after the modification. Bonds are judged by distance. A back bond joins two of the starting surface's atoms, other than H and terminal groups, and counts as broken once it's 25% longer or another atom has gone into it. ICOHP (more negative for a stronger covalent bond, and not a bond energy) and the bond order ICOBI come from our DFT code's own, still provisional projection, and compare only between bonds of the same elements. Bader's charges are left out where their basins are in doubt. Löwdin's depend on the projection, and show only trends.", "added_atoms": [{"atoms": "4 O, bonded to 3 Al", "height_over_those_Å": 0.47, "Bader_charge_e": -1.76, "Löwdin_charge_e": -0.82, "O–Al": {"length_Å": 1.841, "range_Å": [1.79, 1.92], "ICOHP_eV": -5.28, "ICOBI": 0.52}}, {"atoms": "1 O, bonded to 3 Al, with at least one of those over 0.6 Å above it", "height_over_those_Å": -0.27, "Bader_charge_e": -1.79, "Löwdin_charge_e": -0.85, "O–Al": {"length_Å": 1.813, "range_Å": [1.77, 1.83], "ICOHP_eV": -5.14, "ICOBI": 0.47}}, {"atoms": "1 O, bonded to 2 Al", "height_over_those_Å": 1.13, "Bader_charge_e": -1.68, "Löwdin_charge_e": -0.87, "O–Al": {"length_Å": 1.724, "ICOHP_eV": -6.99, "ICOBI": 0.77}}], "lowest_and_highest_added_atom_over_the_starting_top_Å": [0.33, 2.72], "mean_distance_to_the_nearest_like_added_atom_Å": {"O": 2.46}, "the_surface's_atoms": [{"atoms": "5 Al, bonded to 1 O of the added atoms", "rise_Å": -0.16, "Bader_charge_e": [-0.04, 0.65], "change_of_Löwdin_charge_e": 0.41, "back_bonds_an_atom": {"before": 7.8, "kept": 6.6, "broken": 1.2, "new": {"Al": 1.2}}, "kept_back_bonds": {"to": "Al", "length_Å": [2.797, 2.916], "ICOHP_eV": [-2.06, -1.7], "ICOBI": [0.334, 0.25]}}, {"atoms": "3 lifted Al, bonded to 4 O of the added atoms", "rise_Å": 1.84, "Bader_charge_e": [-0.02, 2.52], "change_of_Löwdin_charge_e": 1.27, "back_bonds_an_atom": {"before": 8.3, "kept": 3.7, "broken": 4.7, "new": {"Al": 1.3}}, "kept_back_bonds": {"to": "Al", "length_Å": [2.797, 2.928], "ICOHP_eV": [-2.28, -0.81], "ICOBI": [0.377, 0.073]}}], "broken_back_bonds_in_the_cell": 18}, "levels_eV": {"work_function_before_and_after": {"r²SCAN+rVV10": [4.18, 4.55], "RPBE": [4.03, 4.37], "rev-vdW-DF2": [4.26, 4.67]}, "its_change": {"r²SCAN+rVV10": 0.37, "RPBE": 0.35, "rev-vdW-DF2": 0.41}}, "other_structures": {"others_that_r²SCAN+rVV10_relaxed_to_within_0.01_to_0.2_eV_a_cell": 5, "some_with_other_sites_or_bonds (which needn't be the next lowest)": [{"r²SCAN+rVV10_energy_above_this_one_eV_a_cell": 0.16, "added_atoms": "3 O bonded to 2 Al; 2 O bonded to 3 Al; 1 O bonded to 3 Al, with at least one of those over 0.6 Å above it. Broken bonds of the surface's own: 14. New ones: 1."}, {"r²SCAN+rVV10_energy_above_this_one_eV_a_cell": 1.0, "added_atoms": "4 O bonded to 3 Al; 2 O bonded to 2 Al. Broken bonds of the surface's own: 0."}]}, "structure": {"about": "Relaxed in r²SCAN+rVV10, in Cartesian Å, and without its 40 deepest atoms.", "cell": [[11.281, 0.0, 0.0], [0.0, 7.977, 0.0], [0.0, 0.0, 29.0]], "added": ["O 5.12 1.99 14.54", "O 3.57 7.45 13.26", "O 3.57 4.52 13.26", "O 6.01 4.58 12.92", "O 6.01 7.39 12.92", "O 4.55 1.99 12.14"], "others": ["Al 4.88 0.71 13.41", "Al 4.88 3.28 13.41", "Al 4.73 5.98 12.81", "Al 2.41 7.65 11.90", "Al 2.41 4.31 11.90", "Al 11.05 4.05 11.79", "Al 11.05 7.91 11.79", "Al 6.94 4.60 11.36", "Al 6.94 7.37 11.36", "Al 9.34 5.98 10.78", "Al 1.39 1.99 10.62", "Al 9.83 1.99 10.55", "Al 4.22 1.99 10.40", "Al 7.12 1.99 10.37", "Al 1.10 5.98 10.33", "Al 4.23 5.98 10.26", "Al 2.80 3.96 9.09", "Al 2.80 0.02 9.09", "Al 11.24 3.92 9.04", "Al 11.24 0.07 9.04", "Al 8.46 7.96 9.02", "Al 8.46 4.01 9.02", "Al 5.65 3.95 9.00", "Al 5.65 0.04 9.00"]}, "run_times": ["r²SCAN+rVV10 relaxation of the starting surface in our DFT code, with other functionals' single points (64 atoms): 290 s on 16 vCPUs (AMD EPYC).", "r²SCAN+rVV10 relaxations of a gas in our DFT code, with other functionals' single points, 6 runs (1 to 3 atoms): 29 to 1,029 s each on 8 vCPUs (AMD EPYC).", "relaxations with the treatment undone, on the learned potential PET-MAD-S (1.6): 60 s on 32 vCPUs (AMD EPYC 9755).", "r²SCAN+rVV10 relaxations of the surfaces that products leave behind, in our DFT code, with other functionals' single points, 2 runs (63 to 68 atoms): 539 to 1,037 s each on 32 vCPUs (AMD EPYC, AMD EPYC 9755).", "basin hopping on the learned potentials PET-MAD-XS and PET-MAD-S (1.6), 2 runs (70 atoms): 941 to 1,014 s each on 16 vCPUs (AMD EPYC).", "random changes to structures, with no calculation: 6 s on 4 vCPUs (AMD EPYC).", "relaxations with a learned potential, and not DFT, 3 runs (70 atoms): 1 to 20 s each on one shared H100.", "r²SCAN+rVV10 relaxations of a coverage's candidates in our DFT code, with other functionals' single points (70 atoms): 1,487 s on 32 vCPUs (Intel Xeon)."]}